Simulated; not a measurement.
{"material": "I4₁/amd Mo₂N(001) on Pm-3m ScAl₃(100)", "family": "joints between two conductors", "design": {"substrate": "ScAl3", "film": "Mo2N", "fit": 1}, "method": "One abrupt interface between two stoichiometric slabs in vacuum, at 0 K, with the film strained to the substrate. Indices are on the axes of each space group's standard setting. Each crystal was relaxed beforehand in r²SCAN+rVV10 in VASP. The learned potential PET-MAD ranked its faces and endings, and with D3 chose the arrangement, and but for magnetic metals and some other magnets set the film's thinning and inner displacements and each slab's far face, which DFT holds as they are. r²SCAN+rVV10 in our DFT code (PAW, 480 eV, dipole correction) relaxed up to 6 Å on each side of the interface, and the same atoms of each slab alone, for up to three pairs of endings. The values are those of the pair with the highest work of separation less the cost of its two cuts, which is the potential's less what the bare slabs gain in DFT.", "check_against_measurements": {"summary": "The works were compared with published values for 30 pairs. The 6 pairs of solid elements, whose values rest on estimated surface energies, were 0.27 J/m² off (root mean square), but the 24 of a metal on a carbide, nitride or boride, mostly measured as liquid drops and then raised by 28% (the median by which the solid metals' calculated surface energies exceed their liquids' measured surface tensions), were 1.3 J/m² too high on average, and their differences hardly beat predicting none (1.15 against 1.26 J/m²). The work functions of 41 faces, nearly all of elements, were 0.31 eV off, and 0.11 eV too low on average. Works between other compounds, and the distance, are unchecked. About a fifth of the library was added after this comparison: most of its magnets, ordered alloys and semimetals, every crystal of over 24 atoms, and those with Pr, Nd or a noble gas.", "properties": {"work of separation": {"bar": "missed, with an error in a change of 1.18 J/m², against a bar of 0.45 and 1.44 for predicting no change", "least_change_taken_as_resolved": "1.45 J/m²"}, "contact potential": {"bar": "missed, with an error in a change of 0.41 eV, against a bar of 0.30 and 0.82 for predicting no change", "least_change_taken_as_resolved": "0.45 eV"}}}, "warnings": ["Nothing tests how far the two crystals would react in time, or whether this interface could be grown. Other faces, endings or oxygen contents can give very different values."], "substrate": {"formula": "ScAl3", "space_group": "Pm-3m", "lattice_lengths_A": [4.079, 4.079, 4.079], "face": "(100)", "cells_in_the_ending": 1, "outer_planes_before_relaxing": "ScAl, Al₂ at 2.0 Å", "on_the_relaxed_bare_face": "each element's outermost atom lies at a depth of 0.0 Å for Sc and 0.1 Å for Al", "bare_work_function_eV": 3.73}, "film": {"formula": "Mo2N", "space_group": "I4_1/amd", "lattice_lengths_A": [4.255, 4.255, 7.913], "face": "(001)", "cells_in_the_ending": 1, "outer_planes_before_relaxing": "Mo₂N, Mo₂N at 2.1 Å", "on_the_relaxed_bare_face": "each element's outermost atom lies at a depth of 0.0 Å for N and 0.4 Å for Mo", "note": "The lattice lengths are the unstrained crystal's, and the bare levels the strained film's.", "bare_work_function_eV": 3.81}, "fit": "1 cell of Mo₂N(001) on 1 of ScAl₃(100), with [010] along [010], in 16.6 Å² and 30 atoms; the film is strained by −4.1% and −4.1% in the plane and +6.9% along its normal", "values": {"work_of_separation_J_per_m2": 3.47, "shortest_distance_across_A": 2.2, "contact_potential_eV": 0.08}, "standard_errors": {}, "definitions": {"work_of_separation_J_per_m2": "The energy to part the interface into two relaxed slabs, with the film still strained.", "shortest_distance_across_A": "The shortest distance between an atom of the substrate and one of the film.", "contact_potential_eV": "The film's work function less the substrate's, on the bare faces that join."}, "search": ["the learned potential PET-MAD, with D3's dispersion, relaxed 32 placings of 2 pairs of endings, and has a work of separation of 4.02 J/m² for this one", "ScAl₃ ends, before relaxing and in one cell of its face, in ScAl, Al₂ at 2.0 Å", "Mo₂N ends, before relaxing and in one cell of its face, in Mo₂N, Mo₂N at 2.1 Å"], "other_endings": ["in the same DFT with ScAl₃ ending in Al₂, ScAl at 2.0 Å, which ranks 0.19 J/m² behind: contact potential −0.60 eV and work of separation 3.29 J/m², with a bare work function of 4.41 eV for ScAl₃ and N–Al nearest across (its joined cell's furthest atom, of N, moved 0.10 Å)"], "bonding": "shortest distance across 2.20 Å (N–Sc, the film's atom first); contacts within 1.17 times their covalent radii and 0.7 Å of both atoms' shortest: N–Sc 6.0 per nm² at 2.20 Å, Mo–Al 24.0 per nm² at 2.95–2.98 Å", "structure": {"cell_A": [[4.079, 0.0, 0.0], [0.0, 4.079, 0.0], [0.0, 0.0, 38.4]], "symbols": "Al Al Sc Al Al Al Sc Al Al Al Sc Al Mo N Mo Mo N Mo Mo N Mo Mo N Mo Mo N Mo Mo N Mo", "substrate_atoms": 12, "positions_from_the_learned_potential_A": [[0.0, 2.04, 7.64], [2.04, 0.0, 7.64], [4.08, 4.08, 9.74], [2.04, 2.04, 9.68], [4.08, 2.04, 11.77], [2.04, 0.0, 11.77], [0.0, 0.0, 13.81], [2.04, 2.04, 13.82], [4.08, 2.04, 15.83], [2.04, 0.0, 15.83], [0.0, 0.0, 17.81], [2.04, 2.04, 18.12], [0.0, 0.0, 30.37], [0.0, 2.04, 30.76], [2.04, 2.05, 30.39], [2.04, 0.0, 28.6], [0.0, 0.0, 28.33], [0.0, 2.04, 28.47], [2.04, 2.05, 26.24], [2.04, 0.01, 26.45], [0.0, 0.01, 26.18], [0.0, 2.05, 24.38], [2.04, 2.05, 24.1], [2.04, 0.01, 24.31], [0.01, 0.0, 22.07], [4.08, 2.04, 22.27], [2.04, 2.04, 21.96], [2.04, 0.0, 20.1], [0.0, 0.0, 19.97], [0.0, 2.04, 20.13]], "relaxed_positions_A": [[0.0, 2.04, 7.64], [2.04, 0.0, 7.64], [4.08, 4.08, 9.74], [2.04, 2.04, 9.68], [4.08, 2.04, 11.77], [2.04, 0.0, 11.77], [-0.0, 0.0, 13.82], [2.04, 2.04, 13.81], [4.08, 2.04, 15.84], [2.04, 0.0, 15.85], [0.0, 0.0, 17.82], [2.04, 2.04, 18.0], [0.0, 0.0, 30.4], [0.0, 2.04, 30.78], [2.04, 2.04, 30.41], [2.04, -0.0, 28.63], [-0.0, 0.0, 28.35], [0.0, 2.04, 28.5], [2.04, 2.04, 26.27], [2.04, 0.0, 26.48], [0.0, 0.0, 26.21], [0.0, 2.04, 24.42], [2.04, 2.04, 24.11], [2.04, 0.0, 24.33], [0.0, 0.0, 22.11], [4.08, 2.04, 22.3], [2.04, 2.04, 21.97], [2.04, 0.0, 20.17], [0.0, 0.0, 20.02], [-0.0, 2.04, 20.14]], "largest_force_eV_per_A": 0.039}, "run_times": ["structure search with the learned potential PET-MAD and D3 (30 atoms): 95 s on 16 vCPUs (AMD EPYC).", "r²SCAN+rVV10 relaxation of a slab in our DFT code, 5 runs (12 to 30 atoms): 23 to 48 s each on 16 vCPUs (AMD EPYC, Intel Xeon).", "r²SCAN+rVV10 single point of a slab in our DFT code, 5 runs (12 to 30 atoms): 7 to 44 s each on 16 vCPUs (AMD EPYC, Intel Xeon)."]}